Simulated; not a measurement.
{"formula": "CoSb3(PO4)6", "space_group": "P1", "property": "relaxed structure and formation energy", "method": {"name": "r²SCAN+U (U = 2.3 eV on Co)", "program": "dft", "known_error": "On oxides and halides with a U in our tests, it missed measured formation enthalpies by 0.03 eV per atom and volumes by 1% on average. Its competing phases and elements may have used any of our builds. Put on one zero, their energies agreed within 0.13 meV per atom in nine of ten, but about one magnetic run in fifty ended in another state."}, "notes": ["The values with spin–orbit coupling rest on a further run, with no atom moved and the spins started along c. All the others leave it out.", "The hull is built from a list of measured and predicted phases of these elements, in the same method. Most of those were relaxed by a learned potential and then loosely by DFT, which in a few left the potential's cell as it was.", "The energies of the metals with a U, and of O₂, F₂ and Cl₂, each have a shift that is fitted to measured formation enthalpies.", "A label such as Sb1 counts that element's sites, in the structure's order.", "The formation energy is relative to Co's fitted energy, rhombohedral Sb, black P (measured enthalpies usually start from red P or else from white P, which lies higher) and O₂'s fitted energy.", "In our tests on oxides, the gap in r²SCAN with a U missed measured ones by 0.5 eV on average, and was about as often too wide as too narrow.", "r²SCAN+U can choose the wrong magnetic order, or give one to a crystal that really has none.", "With a U, an order of the d orbitals can distort a crystal far more than it really does."], "caution": "Some of these results are doubtful; see the notes after them.", "structure": {"cell": {"a": 8.275, "b": 8.282, "c": 8.826, "alpha": 90.08, "beta": 117.94, "gamma": 119.79}, "sites": [["Co", "1a", 0, 0, 0], ["Sb", "1a", 0.0089, 0.5035, 0.5137], ["Sb", "1a", 0.5814, 0.7887, 0.3701], ["Sb", "1a", 0.5914, 0.2934, 0.8877], ["P", "1a", 0.0794, 0.1826, 0.6972], ["P", "1a", 0.0809, 0.3944, 0.1874], ["P", "1a", 0.5049, 0.1086, 0.189], ["P", "1a", 0.5135, 0.8939, 0.6988], ["P", "1a", 0.7943, 0.6829, 0.1884], ["P", "1a", 0.7995, 0.6147, 0.697], ["O", "1a", 0.0182, 0.1887, 0.1507], ["O", "1a", 0.026, 0.1665, 0.8386], ["O", "1a", 0.1082, 0.4589, 0.3665], ["O", "1a", 0.1472, 0.3847, 0.6675], ["O", "1a", 0.2704, 0.1608, 0.7388], ["O", "1a", 0.2833, 0.7571, 0.6709], ["O", "1a", 0.3029, 0.5392, 0.2063], ["O", "1a", 0.3239, 0.1353, 0.1442], ["O", "1a", 0.4451, 0.9054, 0.2095], ["O", "1a", 0.4884, 0.8513, 0.5157], ["O", "1a", 0.562, 0.1243, 0.0426], ["O", "1a", 0.5696, 0.1041, 0.7339], ["O", "1a", 0.609, 0.4794, 0.0427], ["O", "1a", 0.6272, 0.4633, 0.7358], ["O", "1a", 0.6563, 0.6269, 0.5116], ["O", "1a", 0.6685, 0.7624, 0.2059], ["O", "1a", 0.6753, 0.8643, 0.8461], ["O", "1a", 0.7173, 0.2589, 0.3707], ["O", "1a", 0.883, 0.0247, 0.513], ["O", "1a", 0.9106, 0.652, 0.3718], ["O", "1a", 0.9132, 0.5238, 0.673], ["O", "1a", 0.9144, 0.4275, 0.0359], ["O", "1a", 0.9589, 0.8172, 0.1454], ["O", "1a", 0.9718, 0.8091, 0.8392]], "relaxed_in": "r²SCAN+U (U = 2.3 eV on Co)", "before_relaxation": {"source": "a calculated one from the Materials Project", "space_group": "R3", "cell": {"a": 8.561, "c": 21.945}, "sites": [["Co", "3a", 0, 0, 0], ["Sb", "3a", 0, 0, 0.2126], ["Sb", "3a", 0, 0, 0.4994], ["Sb", "3a", 0, 0, 0.7128], ["P", "9b", 0.0004, 0.2826, 0.1034], ["P", "9b", 0.0073, 0.7107, 0.6069], ["O", "9b", 0.0282, 0.1927, 0.7681], ["O", "9b", 0.0313, 0.8375, 0.2677], ["O", "9b", 0.0316, 0.2015, 0.0474], ["O", "9b", 0.0319, 0.8246, 0.5485], ["O", "9b", 0.158, 0.4583, 0.8307], ["O", "9b", 0.1624, 0.7033, 0.33], ["O", "9b", 0.1688, 0.4733, 0.1106], ["O", "9b", 0.1736, 0.6956, 0.6122]]}}, "values": {"formation_energy_eV_per_atom": -2.101, "energy_above_hull_meV_per_atom": 0, "band_gap_eV": 1.97, "gap_is_direct": false, "least_direct_gap_eV": 2.04, "density_g_per_cm3": 3.74, "volume_Å3_per_atom": 12.99, "magnetic_order": "ferromagnetic", "kind_of_order_is_decided_in_this_method": false, "net_moment_μB_per_formula_unit": 4.0, "formation_energy_with_spin_orbit_eV_per_atom": -2.097, "band_gap_with_spin_orbit_eV": 1.96, "dimensions_of_bonding": 3, "is_polar": true, "nearest_neighbours_Å": {"P–O": 1.49, "Co–O": 1.95, "Sb–O": 1.95}, "neighbours": {"Co": "6 O at 1.95 to 1.99 Å [CoO₆ octahedron]", "Sb1, Sb2 and Sb3": "6 O at 1.95 to 1.97 Å [SbO₆ octahedron, angles 84 to 98°]", "P1, P2, P3, P4, P5 and P6": "4 O at 1.49 to 1.56 Å", "O1, O2, O8, O17, O23 and O24": "1 P at 1.49 to 1.50 Å and 1 Co at 1.95 to 1.99 Å (P–O–Co 137 to 143°)", "O3, O4, O5, O6, O7, O9, O10, O11, O12, O13, O14, O15, O16, O18, O19, O20, O21 and O22": "1 P at 1.54 to 1.56 Å and 1 Sb at 1.95 to 1.97 Å (P–O–Sb 135 to 154°)"}, "lowest_mixture_of_other_formulas": [{"formula": "SbO(PO4)", "space_group": "C2/c", "share_of_atoms": 0.618, "formation_energy_eV_per_atom": -2.045, "structure_is_from": "the Materials Project"}, {"formula": "CoP3O9", "space_group": "Pbcm", "share_of_atoms": 0.382, "formation_energy_eV_per_atom": -2.154, "structure_is_from": "the Materials Project"}], "energy_above_that_mixture_meV_per_atom": -15}, "notes_on_the_results": {"notes": ["DFT reaches this structure both by itself and after a learned potential has taken the relaxation's first steps. No distortion of lower symmetry was looked for, except any that an order of spins or orbitals brings, so the crystal may be unstable against one.", "The crystal's structure is within 0.1 Å of space group R3.", "The crystal's relaxation began in space group R3 with 34 atoms in the primitive cell, and didn't keep that symmetry.", "Through its 6 O, Co shares corners with 6 P. Through its 6 O, each Sb shares corners with 6 P. Through its 4 O, each P shares corners with 1 Co and 3 Sb.", "Another structure of this formula, one from Alexandria in space group R3 too, lies 1 meV per atom above the crystal, which counts as a tie, and has nearly the same volume.", "The magnetic order is undecided, since the lowest states are too close to rank with confidence. The spins lie 8.3 Å or more apart and hardly couple, so they would be paramagnetic at all but the lowest temperatures.", "Occupations of the d shells' natural orbitals, out of 1 for each spin, with U = 2.3 eV on Co: Co, majority 1.00 × 3, 0.99 × 2 and minority 1.00, 0.29, 0.24, 0.13, 0.10.", "The electrons with a U may settle in several states, and this is the lowest that a search found in this cell. The orbitals with a U have less symmetry than the starting structure, and the atoms were free to follow.", "The band gap runs from the top of the valence bands at the zone-boundary point k = (0, 0.5, −0.5) in the majority spin to the bottom of the conduction bands at the zone-boundary point k = (0, 0.5, −0.5) in the other. The least direct gap within one spin lies at the zone-boundary point k = (0.5, −0.5, 0). Here k is in the reciprocal axes of the conventional cell."]}, "run_times": {"relaxation_and_ground_state": ["The learned potential PET-OMat, first guess at the structure, which DFT may not use (34 atoms): 12 s on 4 vCPUs (Intel Xeon).", "r²SCAN+U single point (34 atoms, 25 k-points, spin-polarised): 42 s on 16 vCPUs (Intel Xeon).", "r²SCAN+U search for the lowest filling of the orbitals, 5 runs (34 atoms, spin-polarised, light settings): from 42 s to 6.6 min (both of those: 8 k-points) on 4 vCPUs (AMD EPYC), summing to 18 min.", "r²SCAN+U single point, 25 runs: from 6 s (34 atoms, 3×3×3 k-mesh, light settings) to 2.5 min (68 atoms, 60 k-points, spin-polarised) on 16 vCPUs, summing to 12 min.", "r²SCAN+U relaxation, 8 runs (34 atoms): from 40 s (3×3×3 k-mesh, 8 steps) to 3.6 min (3×3×3 k-mesh, spin-polarised, 10 steps) on 16 vCPUs, summing to 13 min.", "r²SCAN+U single point with band energies, 3 runs (34 atoms, spin-polarised): from 18 s (3×3×3 k-mesh, bands at 17 k-points) to 3.6 min (108 k-points, bands at 120 k-points) on 16 vCPUs, summing to 6.1 min.", "r²SCAN+U+SOC single point with band energies (34 atoms, 3×3×3 k-mesh, bands at 17 k-points): 74 s on 16 vCPUs (AMD EPYC).", "Together these used 10 vCPU-hours."]}}